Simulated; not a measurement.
{"material": "amorphous Sn₅₃In₃₅Zn₁₂ oxide", "nominal_atomic_percent": {"In": 12.94, "O": 63.03, "Sn": 19.59, "Zn": 4.44}, "how_its_cells_were_made": "The learned potential PET-MAD-S 1.6 cooled 6 melts of about 100 atoms (starting temperature 3400 to 4000 K) at 76 to 230 K/ps, with its pressure corrected to DFT's, to 45% of their starting temperature, and then to 300 K in a few ps. VASP, in r²SCAN+rVV10 without spin, then relaxed each glass's atoms and volume at 0 K. Springs kept the hot anions from pairing. So fast a quench leaves more disorder than a real glass has, and the composition may really crystallise or unmix.", "cell": "Number 5 of 6. One cell's values scatter about the glass's.", "atoms_in_the_cell": {"In": 12, "O": 62, "Sn": 20, "Zn": 4}, "structure": {"method": "A learned potential's quench, last relaxed in r²SCAN+rVV10 by our DFT code.", "cubic_cell_side_angstrom": 10.768, "positions_angstrom": {"In": [[10.53, 9.78, 7.33], [6.51, 9.97, 2.9], [0.07, 7.94, 4.56], [9.33, 1.04, 4.57], [10.34, 5.71, 6.99], [1.95, 4.61, 9.16], [4.02, 9.56, 10.32], [0.12, 2.22, 7.71], [4.79, 9.83, 6.48], [5.19, 5.56, 6.98], [4.27, 1.24, 1.65], [4.06, 4.52, 3.0]], "O": [[0.91, 6.44, 8.56], [1.0, 4.0, 7.11], [4.41, 8.56, 3.16], [10.76, 0.47, 8.84], [10.1, 8.11, 1.42], [2.22, 1.05, 3.53], [4.86, 7.71, 10.38], [8.07, 7.21, 10.7], [4.87, 1.17, 6.44], [7.39, 7.93, 8.04], [0.75, 2.91, 9.78], [6.58, 6.59, 5.76], [3.36, 5.94, 1.66], [2.33, 8.54, 9.15], [7.53, 1.57, 5.5], [8.65, 7.99, 4.0], [3.15, 10.21, 1.49], [3.7, 3.49, 9.14], [0.83, 9.76, 0.32], [3.17, 10.14, 5.14], [4.52, 10.33, 8.45], [1.06, 6.19, 0.29], [5.8, 2.42, 0.81], [2.32, 1.41, 7.55], [10.74, 2.7, 4.18], [9.97, 8.58, 9.02], [0.43, 9.87, 3.47], [8.6, 10.4, 0.33], [7.35, 10.62, 8.9], [5.68, 6.11, 3.08], [0.15, 4.07, 1.81], [9.05, 4.55, 5.64], [6.78, 8.2, 1.9], [6.07, 3.74, 6.21], [10.45, 6.1, 3.42], [1.28, 8.88, 6.36], [9.73, 7.57, 6.36], [1.31, 6.34, 5.8], [0.24, 0.85, 6.0], [5.31, 0.77, 3.5], [3.19, 5.58, 7.57], [0.26, 1.34, 1.3], [6.03, 2.13, 8.97], [1.82, 7.67, 3.32], [4.16, 7.81, 6.47], [9.01, 4.98, 8.36], [6.42, 4.91, 8.5], [4.07, 5.53, 5.02], [3.25, 2.9, 5.3], [8.32, 2.81, 3.11], [8.56, 10.69, 3.0], [6.25, 9.14, 5.09], [5.77, 10.59, 0.69], [5.71, 3.41, 3.35], [8.22, 2.76, 0.22], [8.8, 2.25, 7.77], [3.08, 2.95, 1.75], [3.2, 0.94, 10.22], [5.98, 5.05, 0.67], [8.75, 10.05, 6.27], [1.96, 4.52, 3.63], [8.3, 5.24, 2.25]], "Sn": [[9.54, 4.3, 3.66], [5.08, 7.31, 4.56], [4.15, 1.59, 8.42], [0.67, 7.91, 10.18], [2.36, 4.65, 5.7], [8.11, 8.94, 9.68], [1.23, 0.84, 10.32], [2.55, 9.58, 3.26], [5.73, 2.19, 4.92], [7.06, 1.12, 10.48], [7.05, 3.67, 1.78], [2.27, 1.12, 5.56], [10.09, 10.15, 1.75], [7.8, 3.84, 7.19], [1.37, 6.0, 2.25], [2.31, 7.49, 7.34], [5.2, 6.88, 1.31], [1.33, 2.63, 2.66], [7.87, 8.17, 5.99], [8.48, 7.2, 2.11]], "Zn": [[5.42, 3.88, 9.96], [7.68, 6.17, 9.17], [7.69, 0.69, 7.23], [10.05, 3.14, 0.33]]}}, "density": {"method": "The volume that VASP's r²SCAN+rVV10 gave after the learned potential's quench.", "known_error": "It was 4% from the measured density (root mean square) in 45 oxide glasses and dense films.", "g_per_cm3": 6.66}, "thermal_conductivity": {"method": "Calculated by the harmonic theory of Allen and Feldman, in r²SCAN+rVV10 without spin, by our plane-wave PAW DFT code. That relaxed the cell's atoms again at its volume, to 0.003 eV/Å, and found its force constants by perturbation theory, at 500 eV and Γ. They were interpolated to 4×4×4 wavevectors, with the long-ranged forces of the Born charges. A mode's diffusivity sums its couplings to the others by the heat flux, and we gave that sum's delta function a Gaussian's standard deviation of 1.1 meV, which is four spacings of the lower half of the modes. The modes have Bose–Einstein statistics, and the structure is frozen at every temperature. Anharmonicity, the long free paths of sound waves, any electrons' heat and a film's interfaces are left out.", "known_error": "It usually reads low, and it failed its check on films. For about 55 bulk oxide glasses at room temperature, it gave a median 0.8 of the measured value, and 0.65 to 1.1 for eight in ten. About a quarter of those were measured as diffusivities, which we multiplied by our own heat capacities. For 19 oxide and nitride films the median was 0.8 too, but that range was 0.5 to 1.6, and it predicted the changes between one laboratory's films no better than assuming none. In–Zn and In–Ga–Zn oxides read 0.45 to 0.75, and no oxide of Hf or Zr could be checked. Other temperatures are nearly unchecked, and the cold values can be much lower still, as Si₃N₄'s was at 100 K.", "at_300_k_w_per_m_k": 0.799, "along_x_y_and_z_at_300_k_w_per_m_k": [0.815, 0.821, 0.762], "by_temperature_w_per_m_k": {"100 K": 0.436, "150 K": 0.579, "200 K": 0.679, "250 K": 0.75, "300 K": 0.799, "400 K": 0.86, "500 K": 0.893, "600 K": 0.912}}, "dielectric_response": {"method": "Perturbation theory in r²SCAN+rVV10 by our DFT code, on a shifted 2×2×2 mesh, with the ions' part from the harmonic modes at Γ. One soft mode can dominate that part in a cell.", "known_error": "These weren't themselves checked against measurements. In 356 oxide cells both constants were a median 2% above those of a method in VASP, whose static constant erred by about 25% against measured oxides. That one was 1.6 to 1.8 times too high for five of nine films with much La or Zr, and only 0.4 to 0.6 of the four highest measured constants, those of Nb₂O₅, SrTa₂O₆, LaLuO₃ and a bismuth borate.", "electronic_dielectric_constant": 4.42, "static_dielectric_constant": 17.8, "mean_born_charges_e": {"In": 3.36, "O": -2.1, "Sn": 4.06, "Zn": 2.18}}, "notes_on_the_results": {"remarks": ["1 of the 6 melts showed Bragg peaks at first, and ended amorphous only when cooled again, faster."]}, "run_times": ["r²SCAN+rVV10 relaxation, perturbation theory with a field and Allen–Feldman sums in our DFT code (98 atoms): 612 s on 16 vCPUs (AMD EPYC)."]}